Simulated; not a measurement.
{"material": "amorphous Ti₉₀Zn₁₀ oxide", "family": "optical oxide films and glasses", "design": {"base": "Ti", "second": "Zn", "second_percent": 10, "third": null, "third_percent": 0, "fourth": null, "fourth_percent": 0}, "nominal_atomic_percent": {"O": 65.52, "Ti": 31.03, "Zn": 3.45}, "method": "The learned potential PET-MAD-S 1.6 cooled 6 melts of about 100 atoms (starting temperature 2800 to 3400 K) at 61 to 74 K/ps, with its pressure corrected to DFT's, to 45% of their starting temperature, and then to 300 K in a few ps. r²SCAN+rVV10 then relaxed each glass's atoms and volume at 0 K. Springs kept the hot anions from pairing. So fast a quench leaves more disorder than a real glass has, and the composition may really crystallise or unmix. VASP then calculated the cells in r²SCAN+rVV10 at one k-point, without spin. A cell counts as relaxed if no force is over 0.15 eV/Å. A learned potential proposes how the ions follow a strain or a field, and directions in which it slides are pinned. That can leave one cell's modulus a fifth too high. The moduli are Voigt's averages, an upper bound. Neighbours are counted within 1.32 times the cation's usual distance to its three nearest anions, and their means are over the cations. The mean bond length averages each kind of bond's median. The formation energy is from the elements' crystals and molecules, whose runs had their own cutoff and k-meshes, with no correction. The electrons' responses are plain r²SCAN's. The spectrum is of independent electrons on a finer mesh, with the empty bands raised by HSE06's shift. Tauc's line is fitted where α is 30,000 to 200,000 per cm, and no gap is given where it ends well below the cells' lowest transitions. The index is at 633 nm, from ε∞ in a finite field, with that spectrum's dispersion.", "check_against_measurements": {"summary": "Against measurements on dense films and bulk glasses of oxides and oxynitrides, this method's mean error, and its root-mean-square error in a change, were: density 1% low and 5% (45 cases); Young's modulus 18% low and 21% (29 cases); index 1% high and 3% (34 cases); dielectric constant κ 3% low and 37% (76 cases); Tauc gap 13% low and 23% (31 cases, and 1 with no value). Over amorphous materials of all sorts, they were 1% high and 2% for 50 bond lengths, and 1% high and 13% for 53 coordination numbers. No formation energy or thermal conductivity was compared.", "properties": {"density": {"bar": "met", "least_change_taken_as_resolved": "12%"}, "Young's modulus": {"bar": "missed, with an error in a change of 21% (23% among films), against a bar of 11% and 64% for predicting no change", "least_change_taken_as_resolved": "26%"}, "refractive index": {"bar": "missed, with an error in a change of 4.1% among films, against a bar of 3.5% and 19% for predicting no change", "least_change_taken_as_resolved": "7%"}, "dielectric constant κ": {"bar": "missed, with an error in a change of 37% (45% among films), against a bar of 15% and 90% for predicting no change", "least_change_taken_as_resolved": "57%"}, "Tauc gap": {"bar": "missed, with an error in a change of 23%, against a bar of 9% and 39% for predicting no change", "least_change_taken_as_resolved": "26%"}, "mean bond length": {"bar": "missed, with an error in a change of 2.7% among films, against a bar of 2% and 22% for predicting no change", "least_change_taken_as_resolved": "4%"}, "mean coordination number": {"bar": "missed, with an error in a change of 13% (15% among films), against a bar of 10% and 69% for predicting no change", "least_change_taken_as_resolved": "17%"}}}, "density_g_per_cm3": {"mean": 4.109, "standard_error": 0.025, "cells": 6}, "youngs_modulus_gpa": {"mean": 119.817, "standard_error": 4.497, "cells": 6}, "refractive_index": {"mean": 2.418, "standard_error": 0.014, "cells": 4}, "static_dielectric_constant": {"mean": 30.076, "standard_error": 1.976, "cells": 4}, "tauc_gap_ev": {"mean": 4.06, "standard_error": 0.042, "cells": 4}, "mean_coordination": {"mean": 5.628, "standard_error": 0.035, "cells": 6}, "mean_bond_length_angstrom": {"mean": 1.946, "standard_error": 0.004, "cells": 6}, "formation_energy_ev_per_atom": {"mean": -3.172, "standard_error": 0.008, "cells": 6}, "reuss_lower_bound_on_youngs_modulus_gpa": 108.898, "neighbours": {"O": {"Ti": {"number": 2.715, "median_distance_angstrom": 1.941}, "Zn": {"number": 0.249, "median_distance_angstrom": 1.999}}, "Ti": {"O": {"number": 5.737, "median_distance_angstrom": 1.941}}, "Zn": {"O": {"number": 4.667, "median_distance_angstrom": 1.999}}}, "spectrum": {"note": "Near and below the gap it includes the defect states that so fast a quench leaves.", "photon_energy_ev": [3.1, 3.6, 4.1, 4.6, 5.1, 5.6, 6.1, 6.6, 7.1], "epsilon_2": [0.0, 0.0, 0.09, 1.754, 5.562, 7.392, 7.454, 6.719, 6.175]}, "notes_on_the_results": {"remarks": ["HSE06's highest filled and lowest empty levels at Γ, which may be a defect's, lie 4.03, 4.05, 4.21, 3.96 eV apart in the cells. It puts the six levels on each side of the gap 1.20 eV further apart, on average, than r²SCAN does.", "Tauc's line is fitted to the cells' mean r²SCAN spectrum of independent electrons, raised by that much, where α is 30,000 to 200,000 cm⁻¹. α first reaches 10,000 cm⁻¹ at 4.20 eV and 100,000 cm⁻¹ at 4.55 eV.", "The cells' own indices are 2.382, 2.444, 2.438, 2.408, and those cells' mean density is 4.103 g/cm³."]}, "run_times": ["melt and quench on the learned potential PET-MAD-S 1.6 (with VASP's single points, to correct its pressure), 6 runs (99 to 101 atoms): 4,748 to 8,318 s each on 4 vCPUs (AMD EPYC, Intel Xeon).", "r²SCAN+rVV10 relaxation in VASP, 6 runs (99 to 101 atoms): 800 to 12,471 s each on 16 vCPUs (AMD EPYC, Intel Xeon).", "r²SCAN response to a field in VASP, 4 runs (99 to 101 atoms): 2,004 to 3,606 s each on 16 vCPUs (AMD EPYC).", "r²SCAN+rVV10 force constants in VASP, 4 runs (99 to 101 atoms): 1,151 to 6,440 s each on 16 vCPUs (AMD EPYC, Intel Xeon).", "r²SCAN+rVV10 elastic constants in VASP, 6 runs (99 to 101 atoms): 4,245 to 6,514 s each on 16 vCPUs (AMD EPYC).", "HSE06 levels in VASP, 4 runs (99 to 101 atoms): 277 to 490 s each on 16 vCPUs (AMD EPYC).", "r²SCAN optical spectrum in VASP, 4 runs (99 to 101 atoms): 403 to 1,408 s each on 16 vCPUs (AMD EPYC, Intel Xeon)."]}